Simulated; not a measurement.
{"formula": "Sm2SiO4Se", "space_group": "Pbcm", "property": "Bader charges", "method": {"name": "r²SCAN, with Bader's analysis of the density", "program": "our DFT code", "known_error": "In our tests on ten compounds of lanthanides with 4f in the core, our DFT code's charge on the lanthanide was 0.03 to 0.08 e higher than VASP's, and no other element's differed by more."}, "notes": ["A Bader charge is not an oxidation state: in a salt it's usually smaller, and in an alloy it also counts how the atoms share the space.", "Our own script averages the atoms' charges, and gives any maximum of the density on a bond between two like atoms of a non-metal or metalloid to those atoms.", "The remaining notes are on the crystal's structure and ground state.", "Sm is calculated as trivalent, with its 4f electrons held in the core, so their moment and levels are left out. Its PAW file is pslibrary's, regenerated with an added f projector that was set by agreement with VASP.", "Sm's empty 4f level may really lie below the conduction band, and narrow the gap.", "The gap in r²SCAN is usually too narrow, unless a real 4f level lies inside it."], "structure": {"cell": {"a": 6.123, "b": 7.093, "c": 10.937}, "sites": [["Sm", "4c", 0.1079, 0.25, 0], ["Sm", "4d", 0.3705, 0.5332, 0.25], ["Si", "4c", 0.612, 0.25, 0], ["O", "8e", 0.2285, 0.573, 0.0323], ["O", "8e", 0.449, 0.2362, 0.6185], ["Se", "4d", 0.0773, 0.8842, 0.25]], "relaxed_in": "r²SCAN", "starting_structure": "a calculated one from the Materials Project"}, "values": {"mean_charges_e": {"Sm": 2.17, "Si": 3.3, "O": -1.59, "Se": -1.27}, "mean_basin_volumes_Å3": {"Sm": 15.7, "Si": 2.8, "O": 13.4, "Se": 31.2}}, "ground_state": {"method": "r²SCAN", "program": "our DFT code", "energy_above_hull_meV_per_atom": 0, "magnetic_order_without_4f_moments": "none"}, "run_times": {"this_property": ["Our DFT code, r²SCAN single point with Bader charges (32 atoms, 90 k-points): 30 s on 16 vCPUs (AMD EPYC)."]}}